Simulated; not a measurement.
{"formula": "BaMgSe2", "space_group": "Cmcm", "property": "infrared spectrum", "method": {"name": "r²SCAN+rVV10, from the harmonic vibrations at Γ and the Born charges, with the response to a field in r²SCAN", "program": "dft", "known_error": "In our tests of r²SCAN on 200 measured infrared and Raman lines of 41 crystals, half of the frequencies were within 1.6% and nine in ten within 7%, soft ones worst, but no intensity was compared with a measurement."}, "notes": ["By symmetry, the optical modes are 3Ag + 3B1g + 3B3g, seen in Raman spectra alone; 4B1u + 4B2u + 3B3u, seen in infrared spectra alone; and Au, seen in neither.", "Only a few kinds of bond are examined in naming a mode's motion, so it may also stretch others.", "The lines are at their harmonic, transverse frequencies, and a negative one is imaginary. Stability away from Γ wasn't calculated. Intensities are areas, averaged over directions and for a mole of the formula as it's written. A relative one has the largest as 100, and is null where symmetry forbids the line. Brackets give the direction of the field that is absorbed. Only the main shares of the kinetic energy are given.", "The remaining notes are on the crystal's structure and ground state.", "The gap in r²SCAN+rVV10 is typically 20 to 30% too narrow, by our tests."], "caution": "Some of these results are doubtful; see the notes after them.", "values": {"infrared_active_lines": 11, "strongest_line_cm-1": null, "as_calculated_for_the_unstable_structure": {"strongest_line_cm-1": 274, "its_intensity_km_per_mol": 246, "total_intensity_km_per_mol": 1002, "highest_polar_longitudinal_frequency_cm-1": 352, "lines": [{"frequency_cm-1": -34, "symmetry": "B1u (∥ c)", "relative_intensity": 18, "raman_active": false, "kinetic_energy": "Se 76%, Ba 24%"}, {"frequency_cm-1": 51, "symmetry": "B3g", "relative_intensity": null, "raman_active": true, "kinetic_energy": "Se 51%, Ba 49%"}, {"frequency_cm-1": 73, "symmetry": "B1g", "relative_intensity": null, "raman_active": true, "kinetic_energy": "Ba 77%, Se 18%"}, {"frequency_cm-1": 80, "symmetry": "B3g", "relative_intensity": null, "raman_active": true, "kinetic_energy": "Ba 49%, Se 48%"}, {"frequency_cm-1": 80, "symmetry": "Ag", "relative_intensity": null, "raman_active": true, "kinetic_energy": "Ba 77%, Se 18%"}, {"frequency_cm-1": 83, "symmetry": "Au", "relative_intensity": null, "raman_active": false, "kinetic_energy": "Se 100%"}, {"frequency_cm-1": 88, "symmetry": "B3u (∥ a)", "relative_intensity": 0, "raman_active": false, "kinetic_energy": "Se 73%, Mg 17%"}, {"frequency_cm-1": 95, "symmetry": "B1u (∥ c)", "relative_intensity": 6, "raman_active": false, "kinetic_energy": "Se 71%, Mg 26%"}, {"frequency_cm-1": 98, "symmetry": "B1g", "relative_intensity": null, "raman_active": true, "kinetic_energy": "Se 58%, Ba 23%, Mg 19%"}, {"frequency_cm-1": 109, "symmetry": "B2u (∥ b)", "relative_intensity": 37, "raman_active": false, "kinetic_energy": "Ba 53%, Se 42%"}, {"frequency_cm-1": 110, "symmetry": "B3u (∥ a)", "relative_intensity": 43, "raman_active": false, "kinetic_energy": "Se 52%, Ba 47%"}, {"frequency_cm-1": 111, "symmetry": "B1u (∥ c)", "relative_intensity": 23, "raman_active": false, "kinetic_energy": "Se 68%, Ba 30%"}, {"frequency_cm-1": 132, "symmetry": "Ag", "relative_intensity": null, "raman_active": true, "kinetic_energy": "Se 78%, Ba 21%"}, {"frequency_cm-1": 143, "symmetry": "B2u (∥ b)", "relative_intensity": 12, "raman_active": false, "kinetic_energy": "Se 94%"}, {"frequency_cm-1": 180, "symmetry": "B2u (∥ b)", "relative_intensity": 15, "raman_active": false, "kinetic_energy": "Se 89%"}, {"frequency_cm-1": 257, "symmetry": "B3g", "relative_intensity": null, "raman_active": true, "kinetic_energy": "Mg 97%", "motion": "stretches Mg–Se"}, {"frequency_cm-1": 269, "symmetry": "B1u (∥ c)", "relative_intensity": 72, "raman_active": false, "kinetic_energy": "Mg 64%, Se 36%", "motion": "stretches Mg–Se"}, {"frequency_cm-1": 274, "symmetry": "B3u (∥ a)", "relative_intensity": 100, "raman_active": false, "kinetic_energy": "Mg 75%, Se 25%", "motion": "stretches Mg–Se"}, {"frequency_cm-1": 279, "symmetry": "B1g", "relative_intensity": null, "raman_active": true, "kinetic_energy": "Mg 76%, Se 24%", "motion": "stretches Mg–Se"}, {"frequency_cm-1": 322, "symmetry": "B2u (∥ b)", "relative_intensity": 81, "raman_active": false, "kinetic_energy": "Mg 74%, Se 25%", "motion": "stretches Mg–Se"}, {"frequency_cm-1": 323, "symmetry": "Ag", "relative_intensity": null, "raman_active": true, "kinetic_energy": "Mg 93%", "motion": "stretches Mg–Se"}]}}, "structure": {"cell": {"a": 4.306, "b": 14.663, "c": 7.44}, "sites": [["Ba", "4c", 0, 0.3818, 0.25], ["Mg", "4c", 0, 0.1177, 0.25], ["Se", "4a", 0, 0, 0], ["Se", "4c", 0, 0.7117, 0.25]], "relaxed_in": "r²SCAN+rVV10", "starting_structure": "a calculated one, made by putting other elements into a structure from the Materials Project or the Crystallography Open Database and relaxing it with the learned potential PET-OMat"}, "ground_state": {"method": "r²SCAN+rVV10", "program": "dft", "energy_above_hull_meV_per_atom": 28, "magnetic_order": "none"}, "notes_on_the_results": {"notes": ["The second strongest line, at 322 cm⁻¹, is 81% as strong as the strongest, so a small error could make them change places. No line or strength counts as a value, since the structure is unstable.", "The Born charges, as means over directions and each element's atoms, are 2.63 for Ba, 1.95 for Mg and −2.29 for Se. A line's dipole needn't follow from the mean Born charges, since their principal values run from −2.75 to −1.70 for Se.", "An imaginary frequency means that in r²SCAN+rVV10 the crystal would distort along that vibration. Moving the atoms along the vibration at 34i cm⁻¹ would lower the space group to Cmc2_1."]}, "run_times": {"this_property": ["r²SCAN+rVV10 finite-difference Γ-point phonons with their ground state (8 atoms, 60 k-points): 21 s on 16 vCPUs (AMD EPYC).", "r²SCAN DFPT permittivity and Born charges with their ground state (8 atoms, 60 k-points, further k-points of its own for the field's response): 19 s on 16 vCPUs (AMD EPYC).", "Together these used 11 vCPU-minutes."]}}